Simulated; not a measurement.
{"formula": "ZrCrSi2", "space_group": "Pbam", "property": "pair of antisites", "of": {"defect": "Cr and Si on each other's sites", "charge": 0}, "method": {"name": "r²SCAN supercell, relaxed in a fixed cell", "program": "dft", "known_error": "It wasn't checked against measurement; in our tests larger cells changed it by up to 0.52 eV, and may change it by more where the two atoms aren't neighbours or leave their sites."}, "notes": ["Two nearby atoms of unlike elements, from among Cr, Si and Zr, were exchanged in an antiferromagnetic supercell of 192 atoms that repeats every 15.7 Å, and all atoms were relaxed in the fixed cell.", "An element's sites are numbered in the order in which the structure lists them.", "The remaining notes are on the crystal's structure and ground state.", "r²SCAN puts the magnetic metals Cr, Fe and Co too low in energy beside many of their compounds, so one that has been made can seem unstable, most of all where that element is among its competing phases.", "A non-collinear magnetic order, of which none was calculated, may be lower.", "r²SCAN can give a metal moments that are too large, or that the real one lacks, and can choose the wrong order."], "caution": "Some of these results are doubtful; see the notes after them.", "values": {"energy_to_exchange_two_nearby_atoms_eV": 2.01}, "structure": {"cell": {"a": 9.216, "b": 9.92, "c": 7.947}, "sites": [["Zr", "4g", 0.1695, 0.181, 0], ["Zr", "8i", 0.1723, 0.453, 0.2465], ["Cr", "4e", 0, 0, 0.2464], ["Cr", "8i", 0.0797, 0.7523, 0.25], ["Si", "4g", 0.0373, 0.617, 0], ["Si", "4g", 0.128, 0.8973, 0], ["Si", "4h", 0.0364, 0.6191, 0.5], ["Si", "4h", 0.1171, 0.9011, 0.5], ["Si", "8i", 0.1712, 0.1819, 0.3514]], "relaxed_in": "r²SCAN", "starting_structure": "a calculated one from the Materials Project"}, "ground_state": {"method": "r²SCAN", "program": "dft", "energy_above_hull_meV_per_atom": 37, "magnetic_order": "antiferromagnetic"}, "notes_on_the_results": {"notes": ["Those differ slightly, which adds to the error of any difference between the runs, and can by itself fail a check.", "The cheapest pair that stays exchanged is Cr2–Si3 (2.42 Å), whose exchange takes 2.01 eV.", "The mean distance to the atoms that were nearest to each site goes from 2.50 to 2.54 Å with Si on Cr2's site (2 Cr and 5 Si, which end at 2.41 to 2.66 Å) and from 2.43 to 2.44 Å with Cr on Si3's site (2 Si and 1 Cr, which end at 2.35 to 2.56 Å).", "The exchanged atoms' moments: Cr +2.5 μB, against −1.8 on its own site. Each is counted in a sphere whose size follows the atom's shortest bond, so part of a change can come from that. It has a net moment of 4.23 μB.", "A learned potential (PET-OMat) gave DFT its first guesses. It also pushed the atoms around this pair to look for other minima, and the lowest that it reached in that way led DFT to a higher form. Also relaxed: another Cr2–Si3 (2.42 Å), 0.10 eV higher; Cr1–Si4 (2.49 Å), 0.10 eV higher; Cr1–Si4 (2.48 Å), 0.19 eV higher; Cr2–Si3 (2.42 Å) from a pushed guess, 0.25 eV higher; Cr1–Si3 (4.30 Å), 0.27 eV higher; Cr1–Si3 (4.87 Å), 0.32 eV higher; Cr1–Si3 (5.46 Å), 0.32 eV higher; another Cr1–Si3 (4.30 Å), 0.36 eV higher; Cr2–Si4 (2.50 Å), 0.39 eV higher; another Cr2–Si4 (2.50 Å), 0.41 eV higher; Cr1–Si5 (2.54 Å), 0.43 eV higher; another Cr1–Si3 (4.87 Å), 0.46 eV higher; and 46 more. Part of that comparison is only on the relaxation's coarser k-points. The calculation didn't finish for Cr2–Si4 (4.93 Å), which might be lower. Si1–Zr2 (2.83 Å), another Si1–Zr2 (2.83 Å), Si2–Zr2 (2.74 Å) and Si2–Zr2 (2.75 Å) don't count, since on relaxing one of the two atoms goes back to its own site. Further pairs were relaxed only with that potential, which puts Cr2–Si1 (2.42 Å), Cr2–Si1 (2.44 Å), Cr1–Si2 (2.51 Å) and 69 more higher, though it can misrank them.", "The remaining notes are on the crystal's structure and ground state.", "In its magnetic order, a distortion shifts atoms by up to 0.02 Å, which is averaged out in the structure that is given."]}, "run_times": {"this_property": ["Choice of a supercell, 2 runs: 2 s each on 16 vCPUs (AMD EPYC).", "The learned potential PET-OMat, relaxations of a supercell with an antisite pair, 2 runs (192 atoms): 2.4 min (5 defect positions) and 7.3 min (126 defect positions) on 16 vCPUs (AMD EPYC).", "r²SCAN relaxation in a fixed cell, 72 runs (192 atoms, 9 k-points, spin-polarised): from 10 min (5 steps) to 44 min (23 steps) on 16 vCPUs (AMD EPYC), summing to 23 h.", "r²SCAN relaxation in a fixed cell (192 atoms, 9 k-points, spin-polarised, 10 steps): 19 min on 32 vCPUs (AMD EPYC).", "r²SCAN single point, 111 runs (spin-polarised): from 42 s (96 atoms, 18 k-points) to 23 min (192 atoms, 9 k-points) on 16 vCPUs, summing to 19 h.", "r²SCAN single point, 9 runs (192 atoms, 60 k-points, spin-polarised): 18 to 58 min each on 32 vCPUs, summing to 5.0 h.", "r²SCAN relaxation in a fixed cell, with its SCF unconverged, 2 runs (192 atoms, 9 k-points, spin-polarised): 2.3 to 5.0 h each on 32 vCPUs (AMD EPYC).", "r²SCAN relaxation in a fixed cell, out of memory (192 atoms, 9 k-points, spin-polarised): 8 s on 32 vCPUs (AMD EPYC).", "r²SCAN single point (192 atoms, 9 k-points, spin-polarised): 1.7 h on 32 vCPUs (AMD EPYC).", "Together these used 1132 vCPU-hours.", "Its runs, timed or not, include those on the perfect crystal."]}}